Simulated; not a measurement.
{"formula": "Ba2CaB2S6", "space_group": "C2/m", "property": "refractive index and optical absorption", "method": {"name": "r²SCAN by independent particles, moved to HSE06's gap, without excitons, local fields, phonons or spin–orbit coupling", "program": "dft", "known_error": "In our tests on 54 crystals with direct gaps over 1.2 eV, it missed the refractive index measured below the gap by 3% on average, while Abbe numbers were about a quarter too high, and absorption near the edge was often only half the measured."}, "notes": ["Local fields, which are strong in a molecule or a molecular ion, would lower the index most along its bonds, and can halve the birefringence.", "The onsets share the error of HSE06's gap. In our tests on 150 semiconductors to which it gave 1 to 4 eV, HSE06 missed the measured gap by 0.3 eV on average, and was up to about 1 eV too narrow in ionic ones.", "Coordinates of k are in the reciprocal axes of the conventional cell.", "The remaining notes are on the crystal's structure and ground state.", "The gap in r²SCAN is typically 20 to 30% too narrow, by our tests."], "values": {"refractive_index_at_long_wavelengths": 2.14, "electronic_permittivity": 4.6, "refractive_index_at_589_nm": 2.23, "refractive_index_at_589_nm_by_polarisation": {"at 11° from c": 2.03, "along b": 2.3, "at 18° from a": 2.35}, "birefringence_at_long_wavelengths": 0.268, "birefringence_at_589_nm": 0.32, "abbe_number": 18, "onset_of_direct_absorption_at_1_per_μm_eV": 3.79, "onset_above_band_gap_eV": 0.64, "onset_of_direct_absorption_at_10_per_μm_eV": 4.12, "direct_absorption_at_589_nm_per_μm": 0, "efficiency_of_an_ideal_solar_cell_0.5_μm_thick_by_direct_absorption_percent": 0.8}, "structure": {"cell": {"a": 11.569, "b": 6.582, "c": 8.014, "beta": 119.38}, "sites": [["Ba", "4i", 0.2086, 0, 0.7064], ["Ca", "2a", 0, 0, 0], ["B", "4i", 0.4525, 0, 0.2498], ["S", "4i", 0.2747, 0, 0.1555], ["S", "8j", 0.0442, 0.2624, 0.2982]], "relaxed_in": "r²SCAN", "starting_structure": "a calculated one from the Open Quantum Materials Database"}, "ground_state": {"method": "r²SCAN", "program": "dft", "energy_above_hull_meV_per_atom": 31, "magnetic_order": "none"}, "notes_on_the_results": {"notes": ["Every transition is moved up by 0.61 eV, which makes the least direct gap 3.17 eV, as in HSE06. The band gap in HSE06 is 3.15 eV, and without phonons nothing is absorbed between the two.", "The transition across r²SCAN's least direct gap, at a point near k = (0.14, 0, −0.06), is forbidden or nearly so: its Kane energy 2|p|²/m is under 0.01 eV. The first transition at that point whose mean Kane energy is 1 eV or more lies 1.65 eV higher.", "Direct absorption that is under 1 per μm, but can still matter in a thick piece, begins at the least direct gap of 3.17 eV.", "Some polarisation reaches 1 per μm at 3.47 eV, and at 3.94 eV all of them do, a spread of 0.46 eV. The first polarisation lies along b and the last at 18° from c, 90° apart.", "Up to 10 eV, the mean ε₂, smoothed, has peaks of 4.9 at 5.1 eV, 6.4 at 7.1 eV and 5.7 at 9.3 eV.", "Sunlight (AM1.5G) offers 1.2 mA/cm² above the band gap of 3.15 eV, of which a film 500 nm thick on a mirror, with no reflection at its front, absorbs 0.3. With only the radiative loss of a perfect absorber with that gap, a film's efficiency would be 0.8%."]}, "run_times": {"this_property": ["HSE06 single point with band energies (11 atoms, 36 k-points, bands at 5 k-points): 27 s on 16 vCPUs (AMD EPYC).", "r²SCAN single point with independent-particle optics, 2 runs (11 atoms, 60 k-points): 15 s (1 k-point for the optics, 38 empty bands) and 4.9 min (65 empty bands) on 4 vCPUs (AMD EPYC).", "Together these used 28 vCPU-minutes."]}}